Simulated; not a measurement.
{"formula": "Ba2WO3F4", "space_group": "Cc", "property": "refractive index and optical absorption", "method": {"name": "r²SCAN by independent particles, moved to HSE06's gap, without excitons, local fields, phonons or spin–orbit coupling", "program": "dft", "known_error": "In our tests on 54 crystals with direct gaps over 1.2 eV, it missed the refractive index measured below the gap by 3% on average, while Abbe numbers were about a quarter too high, and absorption near the edge was often only half the measured."}, "notes": ["If p, d or f levels of W form a band edge, spin–orbit coupling mixes them, which can brighten a weak or forbidden transition, though not one that parity forbids, and can shrink the spread between polarisations.", "The onsets share the error of HSE06's gap. In our tests on 35 oxides of early transition metals to which it gave over 4 eV, HSE06's gap was always wider than the measured one, mostly an edge of absorption, by 1.0 eV on average.", "Coordinates of k are in the reciprocal axes of the conventional cell.", "The remaining notes are on the crystal's structure and ground state.", "In a wide-gap oxide of Ti, V, Nb, Ta, Mo or W, the gap in r²SCAN is typically 0 to 15% below the measured edge of absorption, by our tests.", "With spin–orbit coupling a gap in r²SCAN is usually too narrow, so it needn't be nearer the real one than the gap without."], "caution": "Some of these results are doubtful; see the notes after them.", "values": {"refractive_index_at_long_wavelengths": 1.77, "electronic_permittivity": 3.12, "refractive_index_at_589_nm": 1.79, "refractive_index_at_589_nm_by_polarisation": {"along b": 1.76, "nearly perpendicular to the ab plane": 1.81, "at 3° from a": 1.82}, "birefringence_at_long_wavelengths": 0.055, "birefringence_at_589_nm": 0.061, "abbe_number": 40, "onset_of_direct_absorption_at_1_per_μm_eV": 5.32, "onset_above_band_gap_eV": 0.0, "onset_of_direct_absorption_at_10_per_μm_eV": 5.65, "direct_absorption_at_589_nm_per_μm": 0, "efficiency_of_an_ideal_solar_cell_0.5_μm_thick_by_direct_absorption_percent": 0.0}, "structure": {"cell": {"a": 11.481, "b": 9.438, "c": 7.186, "beta": 126.06}, "sites": [["Ba", "4a", 0, 0.1181, 0], ["Ba", "4a", 0.2076, 0.3246, 0.6716], ["W", "4a", 0.3827, 0.031, 0.5483], ["O", "4a", 0.0583, 0.4077, 0.1783], ["O", "4a", 0.2833, 0.1835, 0.3929], ["O", "4a", 0.3674, 0.0607, 0.7919], ["F", "4a", 0.0022, 0.1507, 0.3785], ["F", "4a", 0.1886, 0.0834, 0.893], ["F", "4a", 0.32, 0.4628, 0.0567], ["F", "4a", 0.4619, 0.1664, 0.1905]], "relaxed_in": "r²SCAN", "starting_structure": "a calculated one from the Materials Project"}, "ground_state": {"method": "r²SCAN", "program": "dft", "energy_above_hull_meV_per_atom": 0, "magnetic_order": "none"}, "notes_on_the_results": {"notes": ["Every transition is moved up by 1.08 eV, which makes the least direct gap 5.32 eV, as in HSE06. That is also its band gap.", "The transition across r²SCAN's least direct gap, at the zone-boundary point k = (0, 1, 0), is weak: its Kane energy 2|p|²/m is 0.17 eV, as a mean over polarisations. The first transition at that point whose mean Kane energy is 1 eV or more lies 1.32 eV higher.", "Some polarisation reaches 1 per μm at 5.32 eV, and at 5.60 eV all of them do, a spread of 0.28 eV. The first polarisation lies nearly perpendicular to the bc plane and the last at 21° from c, 65° apart.", "Up to 12 eV, the mean ε₂, smoothed, has peaks of 4.7 at 6.8 eV, 2.2 at 8.4 eV and 4.1 at 11.3 eV.", "Spin–orbit coupling, which is left out, narrows the least direct gap by 0.10 eV, and may move the onsets by as much."]}, "run_times": {"this_property": ["HSE06 single point with band energies (20 atoms, 18 k-points, bands at 2 k-points): 47 s on 16 vCPUs (AMD EPYC).", "r²SCAN single point with independent-particle optics, 2 runs (20 atoms, 60 k-points): 39 s (1 k-point for the optics, 67 empty bands) and 12 min (95 empty bands) on 4 vCPUs (AMD EPYC).", "Together these used 63 vCPU-minutes."]}}